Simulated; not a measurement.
{"formula": "Bi4GeTe7", "space_group": "P-3m1", "property": "electronic permittivity and Born charges", "method": {"name": "HSE06 perturbation theory, with the ions held, on the structure from r²SCAN+rVV10", "program": "dft", "known_error": "In our tests of HSE06 on 19 crystals without moments, the electronic permittivity was typically 2% from the measured one, and at worst 35% too low."}, "notes": ["The structure's stability wasn't tested in HSE06.", "The remaining notes are on the crystal's structure and ground state.", "Without spin–orbit coupling, the gap in r²SCAN+rVV10 of a compound of Pb, Bi or Po can be far wider than the real one, as it is in PbTe and Bi₂Te₃.", "With spin–orbit coupling a gap in r²SCAN+rVV10 is usually too narrow, so it needn't be nearer the real one than the gap without."], "caution": "Some of these results are doubtful; see the notes after them.", "structure": {"cell": {"a": 4.359, "c": 24.436}, "sites": [["Bi", "2d", "1/3", "2/3", 0.1523], ["Bi", "2d", "1/3", "2/3", 0.4159], ["Ge", "1a", 0, 0, 0], ["Te", "1b", 0, 0, 0.5], ["Te", "2c", 0, 0, 0.2231], ["Te", "2d", "1/3", "2/3", 0.6549], ["Te", "2d", "1/3", "2/3", 0.9329]], "relaxed_in": "r²SCAN+rVV10", "starting_structure": "a calculated one from the Materials Project"}, "values": {"electronic_permittivity": null, "refractive_index": null, "principal_refractive_indices": null, "birefringence": null, "reflectance_below_the_gap": null, "electronic_polarisability_Å3_per_formula_unit": null, "electronic_permittivity_tensor": null, "born_charges_e": null}, "ground_state": {"method": "r²SCAN+rVV10", "program": "dft", "energy_above_hull_meV_per_atom": 11, "magnetic_order": "none"}, "notes_on_the_results": {"notes": ["The numbers that follow are only as calculated, and are too unsure to count as results. The response to a field didn't converge with the k-points of our usual mesh, and no finer one was run.", "Electronic permittivity ε∞, with the ions held: 24.91 in the plane of a and b and 17.57 along c, with a mean of 22.46. Well below the gap and above the vibrations, the mean gives a refractive index of 4.740, and the birefringence is 0.799, with the lower index for a field along c.", "Born charges in e, as means over directions, with their range over an element's sites: Bi +6.17 to +6.48, Ge +6.43, Te −6.08 to −3.36.", "Where the gap without exact exchange is narrow or closed, as it is here, HSE06's electronic permittivity can be far off.", "Spin–orbit coupling closes the gap in r²SCAN+rVV10, so these values, which leave it out, may be far off."]}, "run_times": {"this_property": ["HSE06 single point (12 atoms, 25 k-points): 29 s on 16 vCPUs (AMD EPYC).", "HSE06 DFPT permittivity and Born charges with their ground state (12 atoms, 25 k-points): 7.5 min on 16 vCPUs (AMD EPYC).", "Together these used 2.1 vCPU-hours."]}}